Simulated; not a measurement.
{"formula": "BeO", "space_group": "P6_3/m", "property": "surface energy and band edges", "of": {"face": "(1 0 -1 0)", "termination": "BeO, with Be at 0.37 Å beneath it as cut"}, "method": {"name": "r²SCAN on a slab, with HSE06 for the band edges that are marked so", "program": "dft", "known_error": "In our tests on ten faces, ionisation energies were on average 0.4 eV off in HSE06 and 0.8 in r²SCAN, and up to 1.1 and 1.7 too low (MgO), and seven faces' affinities 0.3 and 0.4 eV off on average, and up to 0.9 and 1.2; the surface energy is untested."}, "notes": ["The band edges are the crystal's own, and leave out the face's states in the gap.", "The cut breaks 22.8 Be–O (1.73 Å) bonds per nm², for the two new faces together.", "The slab is bare and stoichiometric. A learned potential (PET-OMat) chose its cut and starting positions, from which r²SCAN relaxed it, with its middle held. A reconstruction may have been missed.", "The remaining notes are on the crystal's structure and ground state.", "The gap in r²SCAN is typically 20 to 30% too narrow, by our tests."], "caution": "Some of these results are doubtful; see the notes after them.", "values": {"surface_energy_J_per_m2": 0.79, "ionisation_energy_eV": 7.66, "electron_affinity_eV": 0.57, "ionisation_energy_hse06_eV": 8.47, "electron_affinity_hse06_eV": 0.16, "gap_at_face_eV": 6.3, "filled_surface_states_above_valence_top_eV": 0.29, "empty_surface_states_below_conduction_bottom_eV": 0.5, "tensile_surface_stress_averaged_over_directions_N_per_m": 0.5, "outer_atoms_move_out_from_slab_middle_A": {"O": -0.13, "Be": -0.3}}, "measured": ["Measured on BeO (P63mc): electron affinity 1.5 eV."], "structure": {"cell": {"a": 6.389, "c": 2.746}, "sites": [["Be", "6h", 0.0667, 0.4051, 0.25], ["O", "6h", 0.0907, 0.6866, 0.25]], "relaxed_in": "r²SCAN", "starting_structure": "a calculated one from the Alexandria database", "slab": {"atoms": 36, "thickness_A": 16.6, "surface_cell": {"a": 2.75, "b": 6.39, "gamma": 90.0}}}, "ground_state": {"method": "r²SCAN", "program": "dft", "energy_above_hull_meV_per_atom": 72, "magnetic_order": "none"}, "notes_on_the_results": {"notes": ["The lowest of the face's empty states lies only 1.07 eV under the vacuum level, and so may reach well outside the face.", "The gap is wider than any in our tests, so the band edges may be off by more than in those.", "The remaining notes are on the crystal's structure and ground state.", "The crystal lies 72 meV per atom above another structure of this formula, a measured one (COD 9008861) in space group P6_3mc."]}, "run_times": {"this_property": ["The learned potential PET-OMat, first guess at the structure, which DFT may not use (12 atoms): 8 s on 4 vCPUs (Intel Xeon).", "The learned potential PET-OMat, screening and relaxations of candidate slabs, 3 runs (at most 128 atoms): from 37 s (1 face) to 4.2 min (12 faces) on 16 vCPUs, summing to 7.0 min.", "r²SCAN relaxation in a fixed cell, 6 runs (cell with vacuum): from 6 s (24 atoms, 18 k-points, 4 steps) to 19 s (96 atoms, 9 k-points, 3 steps) on 16 vCPUs (AMD EPYC), summing to 62 s.", "r²SCAN single point, 7 runs: from 5 s (12 atoms, 144 k-points) to 14 s (24 atoms, 32 k-points, cell with vacuum) on 4 vCPUs (AMD EPYC), summing to 60 s.", "r²SCAN single point, 5 runs (cell with vacuum): from 7 s (36 atoms, 32 k-points) to 19 s (60 atoms, 12 k-points) on 16 vCPUs (AMD EPYC), summing to 59 s.", "r²SCAN single point with band energies, 3 runs (cell with vacuum): from 13 s (72 atoms, 16 k-points, bands at 8 k-points) to 29 s (96 atoms, 12 k-points, bands at 20 k-points) on 16 vCPUs (AMD EPYC), summing to 59 s.", "r²SCAN single point with band energies, 2 runs (12 atoms, bands at 1 k-point): 4 s (63 k-points) and 5 s (128 k-points) on 4 vCPUs (AMD EPYC).", "HSE06 single point with band energies (12 atoms, 63 k-points, bands at 2 k-points): 8 s on 16 vCPUs (AMD EPYC).", "HSE06 single point, 3 runs (cell with vacuum): from 10 s (48 atoms, 4 k-points) to 25 s (60 atoms, 4 k-points) on 16 vCPUs (AMD EPYC), summing to 46 s.", "Together these used 3.0 vCPU-hours.", "These runs were for 3 cuts of its faces together."]}}